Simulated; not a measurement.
{"formula": "Ba4Fe3O10", "space_group": "I4/mmm", "property": "magnetocrystalline anisotropy and orbital moments", "method": {"name": "r²SCAN with spin–orbit coupling, by second variation with a local stand-in for r²SCAN's exchange–correlation kernel in the spins' response", "program": "dft", "known_error": "On 20 ferromagnetic metals in our tests, given their measured structures and orders, it had the measured easy direction for 15 and the anisotropy constant within a factor of two for 10, but another order can reverse its sign."}, "notes": ["The finest k-mesh has 1,600 points, with 131 empty bands and a smearing of 0.1 eV.", "An element's sites are numbered as they come in the structure.", "The remaining notes are on the crystal's structure and ground state.", "r²SCAN+U can choose the wrong magnetic order, or give one to a crystal that really has none."], "caution": "The crystal's structure or ground state is in some doubt; see the notes after the results.", "structure": {"cell": {"a": 3.98, "c": 28.997}, "sites": [["Ba", "4e", 0, 0, 0.2991], ["Ba", "4e", 0, 0, 0.4321], ["Fe", "2a", 0, 0, 0], ["Fe", "4e", 0, 0, 0.137], ["O", "4c", 0, 0.5, 0], ["O", "4e", 0, 0, 0.0708], ["O", "4e", 0, 0, 0.2028], ["O", "8g", 0, 0.5, 0.1375]], "relaxed_in": "r²SCAN+U (U = 2.5 eV on Fe)", "starting_structure": "a calculated one from the Alexandria database"}, "values": {"anisotropy_constant_MJ_per_m3": null}, "ground_state": {"method": "r²SCAN+U", "program": "dft", "energy_above_hull_meV_per_atom": 24, "magnetic_order": "ferromagnetic"}, "notes_on_the_results": {"notes": ["None of the figures below is given as a value, since it is an oxide or a halide that comes out as a metal, which is often false and then spoils the anisotropy.", "Spin–orbit coupling is added to the collinear state by second variation. In r²SCAN the spin moments within atomic spheres are Fe1 3.48, Fe2 3.16, O1 0.16, O2 0.14, O3 0.09, O4 0.11 μB. This calculation leaves out the U, so its moments and gap differ from the ground state's. The net spin moment gives μ₀M = 0.61 T.", "The spins come out lying in the plane at right angles to c. Along c they cost 0.132 meV per magnetic atom more, so K = −0.277 MJ/m³, to within about 0.005 from the k-points and their smearing.", "Orbital moments within atomic spheres, in second variation, with the spins along c and then along a, and positive where parallel to the atom's spin: Fe1 0.012 and 0.015; Fe2 0.014 and 0.009; O1 0.003 and 0.001; O2 −0.001 and 0.003; O3 −0.001 and 0.003; O4 0.003 and 0.001 μB.", "The remaining notes are on the crystal's structure and ground state.", "Another structure of this formula, one built by analogy with a form of Ba₄Ru₃O₁₀, in space group Cmce, lies 10 meV per atom below the crystal.", "The Fe ions lie on a symmetry axis and, by a rough count from the net moment, may have their d level partly filled, and no run started from a Jahn–Teller distortion that alternates from ion to ion. So r²SCAN+U could have missed a gap that needs such a distortion, or an order of the orbitals or charges.", "The crystal comes out as a metal with its U, which suits insulators: a U favours moments, and an order of charges or orbitals that would open a gap can be missed."]}, "run_times": {"this_property": ["r²SCAN single point with force-theorem magnetic anisotropy, 2 runs (17 atoms, 200 k-points, spin-polarised): 57 s and 3.0 min (1,600-point k-mesh for the non-self-consistent bands) on 16 vCPUs (Intel Xeon).", "pymatgen, Ewald sums of magnetic dipoles: 2 s on 4 vCPUs (AMD EPYC).", "Together these used 63 vCPU-minutes."]}}